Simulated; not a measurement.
{"formula": "Fe3N2", "space_group": "Pbcm", "property": "orbital make-up of the electronic states", "method": {"name": "r²SCAN, with Löwdin's projections of the states", "program": "our DFT code", "known_error": "In our tests on 61 crystals, our DFT code and VASP agreed within 0.05 eV on a centre and 1 point on a share nine times in ten, but another choice of orbitals often changes a share by 10 to 60% of itself, and typically moves a centre by 0.1 eV, or by 0.3 for an early metal's d and 0.7 for a metal's p."}, "notes": ["Our DFT code projects the states on free atoms' orbitals, made orthogonal by Löwdin's method, and our own script averages over energy, so counts and shares are approximate.", "A shell's centre is the mean energy of the middle 80% of its filled states, over all its element's atoms, and its marks are the means around their 10% and 90% points. Its count includes its share of the bonds, so a formally empty shell has one too.", "What a shell has below the lowest energy that is counted, as in the 2s bands of N, O and F, is left out, so its count can be short.", "Energies are from the Fermi level, and states are counted down to −12 eV. A shell may have gaps between its marks, so its centre is a mean and needn't be a level. Weight in a distant band can pull a mark far out, and the centre too.", "Densities of states are of both spins, and are converged to about 5%, except beside narrow peaks and in dips. Those at the Fermi level are averaged over about 0.1 eV, so beside a steep edge they take in its tail.", "The rest of the states lies in shells that aren't named, such as most elements' outer s, or in no orbital, as between the atoms. Most metals' empty p shells aren't projected on, so their neighbours' counts and shares take in part of that weight.", "The remaining notes are on the crystal's structure and ground state.", "r²SCAN can give a metal moments that are too large, or that the real one lacks, and can choose the wrong order."], "structure": {"cell": {"a": 3.086, "b": 5.709, "c": 12.033}, "sites": [["Fe", "4d", 0.2466, 0.0789, 0.25], ["Fe", "8e", 0.2198, 0.1035, 0.5809], ["N", "4c", 0.745, 0.25, 0], ["N", "4d", 0.2666, 0.4069, 0.25]], "relaxed_in": "r²SCAN", "starting_structure": "a calculated one from the Open Quantum Materials Database"}, "values": {"filled_shells": {"Fe 3d": {"electrons_per_atom": 6.4, "centre_eV": -3.5, "lower_mark_eV": -6.5, "upper_mark_eV": -0.9}, "N 2p": {"electrons_per_atom": 4.4, "centre_eV": -5.6, "lower_mark_eV": -7.5, "upper_mark_eV": -1.8}}, "states_at_the_fermi_level_per_eV_per_atom": 0.27, "mean_states_per_eV_per_atom_in_ranges_from_the_fermi_level": {"−1.5 to 0 eV": 0.6, "−0.3 to 0 eV": 0.42, "0 to 0.3 eV": 0.32, "0 to 1.5 eV": 0.77}, "shares_at_the_fermi_level_percent": {"Fe 3d": 86, "N 2p": 9, "the rest": 5}, "states_at_the_fermi_level_per_eV_per_atom_of_its_element": {"Fe 3d": 0.39, "N 2p": 0.059}}, "ground_state": {"method": "r²SCAN", "program": "our DFT code", "energy_above_hull_meV_per_atom": 155, "magnetic_order": "antiferromagnetic"}, "notes_on_the_results": {"notes": ["Within 1.5 eV of the Fermi level the density of states, per eV and atom and averaged over about 0.1 eV, is highest (1.28) at +0.90 eV. Within 1.5 eV of the Fermi level it is lowest (0.24) at +0.05 eV.", "The remaining notes are on the crystal's structure and ground state.", "The crystal's relaxation began in space group Pnma with 20 atoms in the primitive cell, and didn't keep that symmetry."]}, "run_times": {"this_property": ["Our DFT code, r²SCAN single point with density of states (40 atoms, 108 k-points, 792-point k-mesh for the density of states, spin-polarised): 4.4 min on 16 vCPUs (AMD EPYC)."]}}